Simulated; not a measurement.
{"film": "amorphous Ga–Zn oxide (Ga:Zn = 1:2)", "defect": "an added O₂ molecule", "series": "O₂ molecules in amorphous Ga–Zn oxide (Ga:Zn = 1:2), from site to site", "method": "Plane-wave PAW DFT in our DFT code, at the one k-point (¼, ¼, ¼) and at the film's own fixed lattice. r²SCAN found the structures, with the middle of a smooth cutoff at 330 eV in the searches and then at 540 eV. HSE06, DD-PBE0 and HISS are single points at those structures, at 510 eV. DD-PBE0 has 1/ε∞ = 0.302 of exact exchange, by the film's calculated ε∞, and HISS is a double range-separated hybrid. An even number of electrons was relaxed without spin, and then tested for a lower magnetic state in r²SCAN, but not in the hybrids. \"HSE06, relaxed\" is no single point, but has each structure converged again in HSE06. At each charge DFT relaxed starting structures about the site. Where a first round of those gave a form of the wanted sort, with an even number of electrons, a learned potential proposed more. The lowest form of that sort was taken, which needn't be the lowest in the cell. Where hops were searched, it then settled, step by step, into any lower minimum that it reaches with its charge kept, either over less than 0.2 eV or, if that minimum is no hop away, by a way no higher than its lowest hop. The film wasn't annealed about it. The two added O stay bonded: as a molecule at 0, a superoxide at −1 and a peroxide at −2. Unlike other even forms, the molecule was relaxed with spin, as a triplet, and has to keep at least 1.4 of its spin of 2 on its own atoms. Two separate added O may lie lower, and so may the charge −4, as two oxide ions. The first starts lay within about 3.5 Å of the chosen O, and were followed wherever they relaxed to. No dispersion correction was added, which would lower a molecule's energy in the film. Its turning and rattling are treated as harmonic vibrations, which is crude in a wide void. A formation energy has the Fermi level at the same method's conduction edge, counts O from ½O₂ at rest, and has Kumagai and Oba's correction for a charge's images. A level (q/q′) is the Fermi level at which those charges' lowest forms tie. Unless they say otherwise, levels are counted from the same method's conduction edge in the perfect cell, with its atoms at rest, so a positive one is in the band. The valence edge is that cell's highest filled level, and a level under it means that the holes would rather be in the band. Two charges' forms may lie at different places, and what is calculated from both then includes the energy of that move. The edges are from a 2×2×2 mesh through Γ. Electrons that spread over more than a quarter of the atoms are the band's, and give no value. Atoms' charges and spins, lengths and harmonic wavenumbers are r²SCAN's, the last with all but the defect's own atoms held. A free energy adds the ideal gases, those atoms' modes and an O₂'s spin states, less the chosen O's three modes for each O of the film that those atoms include or replace, and no other change in the film's vibrations or edges. To see whether the glass itself had relaxed, each of r²SCAN's forms was undone and relaxed, which can miss a gain. A form one hop away wasn't, and may include one. It's the end of a hop that was recorded, and others may end lower. In, Ga and Zn count as bonded to O, F or N within 2.65, 2.35 and 2.5 Å, and to Cl within 0.35 more. Two anions are bonded within 2.1 Å, or 2.3 with Cl. A metal's count of O leaves out an added O₂. Its bond to O is broken or made if it passes that length by 0.15 Å on both sides. Coordinates are in Å from the middle of the defect's anions, or from the O that has most of a lone hole, as are a form's distances to the chosen site and to other forms. The film's change leaves out any atom that is added or taken out, with its bonds.", "film's_making": "The film is modelled by 7 cubic, periodic and stoichiometric cells of 156 atoms, with no surface and no hydrogen of their own. A learned potential cooled each from a melt, at 30 K/ps from 1,900 to 700 K, at no pressure. Most compositions were cooled more slowly, but those like this one then tend to crystallise. 1 more of this film's cells was dropped for beginning to crystallise. r²SCAN relaxed the cells to zero pressure, though a cube keeps a shear stress of about 1 GPa, and aged them: it put a vacancy (neutral, and +2) or a proton at each O, or a hydride beside each metal atom, relaxed, undid that and relaxed again, and kept any form that was over 0.04 eV lower with no O–O or metal–metal bond. A wider search can still find lower ones. A sputtered or ALD film isn't made so, and its structure may differ.", "known_errors": "At 30 sites of ten such defects in three compositions, r²SCAN's search was repeated with up to twice the starts and other random shakes. Of their 55 forms, 51 kept their energy within 0.05 eV. The other four differed by 0.3 to 0.5 eV (20 to 35% of r²SCAN's mean gap), two each way, so a search can miss a lower form. In cells four times as large, relaxed again in r²SCAN at the lower cutoff and with no new search, 55 formation energies moved by 0.13 eV, and 39 levels by 0.12 (root mean squares; both about 9% of that gap). Those of charged added O, of two holes and of two trapped electrons moved by up to 0.5. At the same structures, 16 r²SCAN levels differed in VASP by 0.04 eV, and 47 formation energies by 0.08 (root mean squares; 3 and 6% of that gap). From each method's conduction edge, 27 two-electron levels of added O, and of N, F or Cl in an O's place, lay on average 0.60 eV higher in r²SCAN than in the RPA with G₀W₀'s edge, and 0.42 higher in HSE06 (20 and 14% of G₀W₀'s gap). DD-PBE0's and HISS's differed from the RPA's by 2 and 4% of it (root mean squares).", "lab_check": "No energy or level of this defect in an amorphous film was compared with a measurement, so those and their trends with composition are unchecked. We found no sound measured energy of a peroxide of In, Ga or Zn. In crystals, the enthalpies of making Li₂O₂, SrO₂ and BaO₂ from their metals' oxides and O₂ were compared with measured ones, at 298 K and with r²SCAN's harmonic modes. HSE06's were too high by 0.29 eV for each added O (a root mean square; 49% of their size), which misses our bar of 0.2 eV, DD-PBE0's by 49%, HISS's by 41% and r²SCAN's by 27%. HSE06's changes between metals were off by 17% of the measured changes, within our bar of 50%. HSE06's gap of amorphous InGaZnO₄ is 21% under measured ones, and DD-PBE0's and HISS's are 8 to 9% over.", "cell": {"atoms": "Ga24 Zn48 O84", "side_Å": 12.67, "film's_density_g/cm³": 5.14}, "site": "cell 5, site 115, an O that was chosen beside its cell's widest void", "cell's_gap_eV": {"r²SCAN": 1.56, "HSE06": 2.77, "DD-PBE0": 3.98, "HISS": 3.66, "HSE06, relaxed": 2.79}, "calculated_static_permittivity_in_the_correction": 10.6, "charges": [{"charge": "0", "starting_structures": "28, of which 1 shared their charge with a band, or had another spin on the molecule", "it_is": "a triplet O₂ molecule", "bonds": ["O–O at 1.207 Å"], "its_anions": [{"atom": "O", "its_metals_(and_how_many_O_each_has)": "none", "Bader_charge_e": -0.01, "spin": 0.96}, {"atom": "O", "its_metals_(and_how_many_O_each_has)": "Zn at 2.49 Å (4 O)", "Bader_charge_e": -0.06, "spin": 0.91}], "from_the_chosen_site_Å": 2.56, "film's_change": {"furthest_move": "O by 0.15 Å"}, "atoms_within_3.5_Å_xyz": "O 0.46 -0.35 0.18; O -0.46 0.35 -0.18; O 0.20 1.52 2.24; O -1.68 -1.72 -1.30; O 1.06 -0.71 -2.42; Zn -1.52 1.96 1.40; Ga -0.67 -1.25 -2.75; Ga 1.88 2.08 1.55; Zn 1.08 -2.64 1.53; O 1.72 2.85 -0.07; Zn 1.31 0.02 3.12; O 2.78 0.54 1.86; O 0.41 -1.59 2.98", "its_own_atoms'_wavenumbers_cm⁻¹": [1567, 222, 180, 112, 85, 58], "formation_energy_eV": {"r²SCAN": 0.12, "HSE06": 0.49, "DD-PBE0": 0.47, "HISS": 0.41, "HSE06, relaxed": 0.48}, "to_add_for_a_free_energy_eV": {"against": "0.2 bar of O₂", "100 °C": 0.59, "250 °C": 0.81}}, {"charge": "−1", "starting_structures": "14", "it_is": "a superoxide ion", "bonds": ["O–O at 1.333 Å"], "its_anions": [{"atom": "O", "its_metals_(and_how_many_O_each_has)": "Zn at 2.12 Å (3 O), Zn at 2.14 Å (3 O)", "Bader_charge_e": -0.46, "spin": 0.39}, {"atom": "O", "its_metals_(and_how_many_O_each_has)": "Ga at 2.14 Å (4 O)", "Bader_charge_e": -0.33, "spin": 0.53}], "from_the_chosen_site_Å": 3.5, "film's_change": {"furthest_move": "O by 0.61 Å", "move_over_0.5_Å": "1 O"}, "atoms_within_3.5_Å_xyz": "O 0.45 0.19 -0.45; O -0.45 -0.19 0.45; Zn -0.72 0.14 -2.24; Ga -0.27 1.13 2.13; Zn 1.22 2.13 -0.10; O -0.40 2.47 0.88; O -1.13 -1.67 -1.91; O 0.83 -0.22 2.82; O -2.10 1.48 -1.85; Zn -1.99 2.60 -0.30; O 1.54 2.22 -2.00; Zn 1.84 -1.74 2.27; O -1.93 0.52 2.83", "its_own_atoms'_wavenumbers_cm⁻¹": [1148, 422, 302, 238, 216, 136], "highest_filled_Kohn–Sham_level,_where_it's_over_the_valence_edge_and_lies_at_the_defect,_from_the_conduction_edge_eV": {"r²SCAN": -1.22, "HSE06, relaxed": -2.33}, "formation_energy_eV": {"r²SCAN": -0.36, "HSE06": -0.22, "DD-PBE0": -0.73, "HISS": -0.64, "HSE06, relaxed": -0.24}, "of_which_the_images'_correction_in_r²SCAN_eV": 0.13, "to_add_for_a_free_energy_eV": {"against": "0.2 bar of O₂", "100 °C": 0.7}}, {"charge": "−2", "starting_structures": "49", "it_is": "a peroxide ion", "bonds": ["O–O at 1.487 Å"], "its_anions": [{"atom": "O", "its_metals_(and_how_many_O_each_has)": "Zn at 1.99 Å (3 O), Zn at 2.01 Å (3 O), Zn at 2.37 Å (4 O)", "Bader_charge_e": -0.73}, {"atom": "O", "its_metals_(and_how_many_O_each_has)": "Ga at 2.03 Å (4 O), Zn at 2.11 Å (3 O)", "Bader_charge_e": -0.71}], "from_the_chosen_site_Å": 3.92, "film's_change": {"furthest_move": "Zn by 0.66 Å", "move_over_0.5_Å": "1 Zn and 2 O", "bonds_broken": "1 Zn–O"}, "atoms_within_3.5_Å_xyz": "O 0.18 0.31 -0.65; O -0.18 -0.31 0.65; Zn 0.50 2.21 -0.15; Zn -1.31 0.22 -2.00; Ga -0.83 0.96 2.08; Zn 0.95 -1.58 1.91; O -1.10 2.37 0.90; O -1.79 -1.63 -1.76; Zn 1.87 0.42 -2.31; O 0.16 -0.28 3.11; O 1.64 -1.54 -2.35; O 0.82 2.41 -2.06; Zn -0.28 -2.63 -2.20; O 2.41 -2.30 0.89", "its_own_atoms'_wavenumbers_cm⁻¹": [838, 453, 424, 340, 310, 167], "highest_filled_Kohn–Sham_level,_where_it's_over_the_valence_edge_and_lies_at_the_defect,_from_the_conduction_edge_eV": {"r²SCAN": -0.69, "HSE06": -1.93, "DD-PBE0": -3.17, "HISS": -2.9, "HSE06, relaxed": -1.76}, "formation_energy_eV": {"r²SCAN": -0.75, "HSE06": -0.83, "DD-PBE0": -1.82, "HISS": -1.58, "HSE06, relaxed": -0.87}, "of_which_the_images'_correction_in_r²SCAN_eV": 0.5, "to_add_for_a_free_energy_eV": {"against": "0.2 bar of O₂", "100 °C": 0.75}}], "between_the_charges'_forms_in_r²SCAN_Å": {"0 and −1": 2.4, "0 and −2": 3.0, "−1 and −2": 0.7}, "levels_from_the_conduction_edge_eV": {"(0/−2)": {"r²SCAN": -0.44, "HSE06": -0.66, "DD-PBE0": -1.14, "HISS": -1.0, "HSE06, relaxed": -0.68}, "(0/−1)": {"r²SCAN": -0.48, "HSE06": -0.71, "DD-PBE0": -1.2, "HISS": -1.05, "HSE06, relaxed": -0.72}, "(−1/−2)": {"r²SCAN": -0.39, "HSE06": -0.61, "DD-PBE0": -1.09, "HISS": -0.94, "HSE06, relaxed": -0.63}}, "correlation_energy_U,_the_second_electron's_level_less_the_first's_eV": {"r²SCAN": 0.09, "HSE06": 0.1, "DD-PBE0": 0.11, "HISS": 0.12, "HSE06, relaxed": 0.09}, "stablest_of_these_charges_at_the_conduction_edge,_before_any_hop": {"r²SCAN": "−2", "HSE06": "−2", "DD-PBE0": "−2", "HISS": "−2", "HSE06, relaxed": "−2"}, "those_methods_agree_on_it": true, "note_on_the_runs": "A run of rough relaxations has up to four, with the time of all and the steps of the longest.", "run_times": ["rough r²SCAN relaxations of a search, in our DFT code, 7 runs (158 atoms): 658 to 2,062 s each on 8 vCPUs (AMD EPYC, Intel Xeon).", "rough r²SCAN relaxations of a search, in our DFT code, 31 runs (156 to 158 atoms): 55 to 1,531 s each on 4 vCPUs (AMD EPYC, Intel Xeon).", "relaxations with a learned potential, and not DFT, 2 runs (158 atoms): 5 s each on one shared H100.", "r²SCAN relaxation and single point, in our DFT code (158 atoms): 797 s on 16 vCPUs (Intel Xeon).", "single points in HSE06, DD-PBE0, HISS, with the search for lower states, in our DFT code, 4 runs (156 to 158 atoms): 43 to 198 s each on one H100.", "HSE06 relaxation and single point, in our DFT code, 4 runs (156 to 158 atoms): 21 to 73 s each on one H100.", "r²SCAN force constants by finite differences, in our DFT code, 4 runs (156 to 158 atoms): 205 to 2,655 s each on 8 vCPUs (AMD EPYC, Intel Xeon).", "r²SCAN relaxation and single point, in our DFT code, 3 runs (156 to 158 atoms): 117 to 873 s each on 8 vCPUs (AMD EPYC, Intel Xeon).", "the molecule O₂ in each method, in our DFT code (2 atoms): 43 s on one H200.", "single points in r²SCAN, HSE06, DD-PBE0, HISS, with the search for lower states, in our DFT code (156 atoms): 116 s on one H100.", "single points in HSE06, with the search for lower states, in our DFT code (156 atoms): 42 s on one H100."]}